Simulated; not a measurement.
{"formula": "Na3Bi2PuS6", "space_group": "C2/m", "property": "effective masses", "method": {"name": "r²SCAN without spin–orbit coupling or phonons, as the bare bands' conductivity masses, averaged over each edge's carriers at 300 K", "program": "The DFT code and BoltzTraP2 26.3.1"}, "notes": ["A carrier's mass is the harmonic mean over directions.", "The distance to the next band is the least at one k-point, among the states within 0.1 eV of the edge.", "The masses are averaged over magnetic domains.", "The moments are held in their order, which a real crystal may have lost at 300 K. Another order, even of nearly the same energy, can halve or double a heavy mass.", "Values are capped at 50 mₑ. A heavier mass is only rough, and the interpolation's noise can make it far too light.", "In reality an actinide's 5f bands are much changed by spin–orbit coupling and by correlation, which are left out, so the figures for any edge that is made of them are only a rough guide.", "The remaining notes are on the crystal's structure and ground state.", "A partly filled 5f shell has several states in r²SCAN, and a calculation can end in one that is up to 0.1 eV per atom above the lowest, with another gap and another ranking of the magnetic orders.", "r²SCAN puts the filled 5f levels of plutonium too high and the empty ones too low, so the real gap may be much wider than r²SCAN's.", "The ground state's two gaps alone don't show whether spin–orbit coupling has inverted the bands.", "With spin–orbit coupling a gap in r²SCAN is usually too narrow, unless the bands are inverted, so it needn't be nearer the real one than the gap without.", "r²SCAN can choose the wrong magnetic order, or give one to a crystal that really has none."], "caution": "Some of these results are doubtful; see the notes after them.", "structure": {"cell": {"a": 7.043, "b": 12.207, "c": 7.081, "beta": 109.34}, "sites": [["Na", "2a", 0, 0, 0], ["Na", "4g", 0, 0.3297, 0], ["Bi", "4h", 0, 0.1661, 0.5], ["Pu", "2d", 0, 0.5, 0.5], ["S", "4i", 0.2473, 0, 0.7358], ["S", "8j", 0.2447, 0.3341, 0.7364]], "relaxed_in": "r²SCAN", "starting_structure": "a calculated one from the Alexandria database"}, "values": {"electron_mass_mₑ": 10, "electron_masses_by_direction_mₑ": {"along b": 5.9, "at 2° from a": 8.8, "at 2° from the normal to the ab plane": "over 50"}, "electron_density_of_states_mass_mₑ": 6.9, "effective_density_of_conduction_states_at_300_K_per_cm3": 4.5e+20, "distance_to_the_next_conduction_band_of_its_spin_eV": 0.01, "hole_mass_mₑ": "over 50", "hole_masses_by_direction_mₑ": {"along b": "over 50", "at 15° from [10−1]": "over 50", "at 15° from [101]": "over 50"}, "hole_density_of_states_mass_mₑ": 23, "effective_density_of_valence_states_at_300_K_per_cm3": 2.8e+21, "distance_to_the_next_valence_band_of_its_spin_eV": 0.2}, "ground_state": {"method": "r²SCAN", "program": "dft", "energy_above_hull_meV_per_atom": 0, "magnetic_order": "antiferromagnetic"}, "notes_on_the_results": {"notes": ["Electrons: 5.91 mₑ along b, 8.85 at 2° from a and 78 at 2° from the normal to the ab plane, with a harmonic mean of 10.2. Their density-of-states mass, with all bands and valleys, is 6.87 mₑ. At the edge's own wavevector, the next band of its spin lies 0.13 eV higher. Among the states within 0.1 eV of the edge, that vertical distance falls to about 0.01 eV.", "Holes: 770 mₑ along b, 1400 at 15° from [10−1] and 2700 at 15° from [101], with a harmonic mean of 1300. Their density-of-states mass, with all bands and valleys, is 23.4 mₑ. At the edge's own wavevector, the next band of its spin lies 0.20 eV lower. Among the states within 0.1 eV of the edge, that vertical distance is no smaller.", "HSE06 puts a band edge in another valley, so the masses may differ from these.", "The gap of these bands, 1.02 eV, is well under HSE06's, 2.69, so their edges may be other states than the real ones, or have other shapes.", "The magnetic cell is twice as large as the crystal's primitive cell. That folds the bands, so the next band can be the same one, brought from another wavevector.", "The remaining notes are on the crystal's structure and ground state.", "The ground state's moments on plutonium are the spins alone, without the orbital moments that spin–orbit coupling brings. The real moments on plutonium, and their order, may be quite different, or they may vanish."], "on_the_method": {"known_error": "We have no test on magnets or on bands as narrow as its electrons' and holes', whose masses depend strongly on the functional, and whose real carriers often hop as small polarons."}}, "run_times": {"this_property": ["r²SCAN single point with band energies, 4 runs (24 atoms, 96 k-points, spin-polarised): from 4.0 min (bands at 55 k-points) to 11 min (bands at 320 k-points) on 16 vCPUs (Intel Xeon), summing to 30 min.", "BoltzTraP2, band interpolation and Boltzmann transport (24 atoms, 12 bands, 121 irreducible k-points): 3 s on 4 vCPUs (AMD EPYC).", "Together these used 8.0 vCPU-hours."]}}